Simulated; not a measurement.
{"formula": "Cs2Zn3S4", "space_group": "Ibam", "property": "infrared spectrum", "method": {"name": "r²SCAN+rVV10, from the harmonic vibrations at Γ and the Born charges, with the response to a field in r²SCAN", "program": "dft", "known_error": "In our tests of r²SCAN on 200 measured infrared and Raman lines of 41 crystals, half of the frequencies were within 1.6% and nine in ten within 7%, soft ones worst, but no intensity was compared with a measurement."}, "notes": ["By symmetry, the optical modes are 6Ag + 8B1g + 6B2g + 7B3g, seen in Raman spectra alone; 6B1u + 6B2u + 7B3u, seen in infrared spectra alone; and 5Au, seen in neither.", "Only a few kinds of bond are examined in naming a mode's motion, so it may also stretch others.", "The lines are at their harmonic, transverse frequencies. Stability away from Γ wasn't calculated. Intensities are areas, averaged over directions and for a mole of the formula as it's written. A relative one has the largest as 100, and is null where symmetry forbids the line. Brackets give the direction of the field that is absorbed. Only the main shares of the kinetic energy are given.", "The remaining notes are on the crystal's structure and ground state.", "The gap in r²SCAN+rVV10 is typically 20 to 30% too narrow, by our tests."], "caution": "Some of these results are doubtful; see the notes after them.", "structure": {"cell": {"a": 5.785, "b": 11.265, "c": 13.848}, "sites": [["Cs", "8j", 0.2337, 0.3796, 0], ["Zn", "4a", 0, 0, 0.25], ["Zn", "8g", 0, 0.2743, 0.25], ["S", "16k", 0.2213, 0.1329, 0.1561]], "relaxed_in": "r²SCAN+rVV10", "starting_structure": "a calculated one from the Materials Project"}, "values": {"infrared_active_lines": 19, "strongest_line_cm-1": 200, "its_intensity_km_per_mol": 465, "total_intensity_km_per_mol": 2144, "highest_polar_longitudinal_frequency_cm-1": 330, "lines": [{"frequency_cm-1": 52, "symmetry": "B2g", "relative_intensity": null, "raman_active": true, "kinetic_energy": "Cs 88%"}, {"frequency_cm-1": 52, "symmetry": "Au", "relative_intensity": null, "raman_active": false, "kinetic_energy": "Cs 85%"}, {"frequency_cm-1": 54, "symmetry": "B3g", "relative_intensity": null, "raman_active": true, "kinetic_energy": "Cs 95%"}, {"frequency_cm-1": 56, "symmetry": "B3u (∥ a)", "relative_intensity": 0, "raman_active": false, "kinetic_energy": "Cs 70%, Zn 21%"}, {"frequency_cm-1": 57, "symmetry": "B2u (∥ b)", "relative_intensity": 0, "raman_active": false, "kinetic_energy": "Cs 99%"}, {"frequency_cm-1": 59, "symmetry": "B1g", "relative_intensity": null, "raman_active": true, "kinetic_energy": "Cs 75%"}, {"frequency_cm-1": 63, "symmetry": "Ag", "relative_intensity": null, "raman_active": true, "kinetic_energy": "Cs 100%"}, {"frequency_cm-1": 65, "symmetry": "B3u (∥ a)", "relative_intensity": 4, "raman_active": false, "kinetic_energy": "Cs 56%, Zn 30%"}, {"frequency_cm-1": 72, "symmetry": "B2u (∥ b)", "relative_intensity": 3, "raman_active": false, "kinetic_energy": "Cs 55%, Zn 34%"}, {"frequency_cm-1": 74, "symmetry": "B1g", "relative_intensity": null, "raman_active": true, "kinetic_energy": "Cs 96%"}, {"frequency_cm-1": 76, "symmetry": "Ag", "relative_intensity": null, "raman_active": true, "kinetic_energy": "Cs 98%"}, {"frequency_cm-1": 80, "symmetry": "B1u (∥ c)", "relative_intensity": 0, "raman_active": false, "kinetic_energy": "Zn 66%, S 33%"}, {"frequency_cm-1": 90, "symmetry": "B1u (∥ c)", "relative_intensity": 20, "raman_active": false, "kinetic_energy": "Cs 54%, Zn 25%, S 21%"}, {"frequency_cm-1": 91, "symmetry": "B3u (∥ a)", "relative_intensity": 0, "raman_active": false, "kinetic_energy": "Zn 50%, Cs 27%, S 23%"}, {"frequency_cm-1": 92, "symmetry": "B1g", "relative_intensity": null, "raman_active": true, "kinetic_energy": "Zn 52%, S 28%, Cs 19%"}, {"frequency_cm-1": 97, "symmetry": "B3g", "relative_intensity": null, "raman_active": true, "kinetic_energy": "Zn 79%, S 17%"}, {"frequency_cm-1": 100, "symmetry": "B2g", "relative_intensity": null, "raman_active": true, "kinetic_energy": "Zn 75%, S 16%"}, {"frequency_cm-1": 101, "symmetry": "B1g", "relative_intensity": null, "raman_active": true, "kinetic_energy": "Zn 78%"}, {"frequency_cm-1": 101, "symmetry": "B3g", "relative_intensity": null, "raman_active": true, "kinetic_energy": "Zn 85%"}, {"frequency_cm-1": 102, "symmetry": "B1u (∥ c)", "relative_intensity": 0, "raman_active": false, "kinetic_energy": "Zn 88%"}, {"frequency_cm-1": 104, "symmetry": "Au", "relative_intensity": null, "raman_active": false, "kinetic_energy": "Zn 59%, S 25%, Cs 15%"}, {"frequency_cm-1": 108, "symmetry": "Ag", "relative_intensity": null, "raman_active": true, "kinetic_energy": "Zn 87%"}, {"frequency_cm-1": 117, "symmetry": "B3u (∥ a)", "relative_intensity": 0, "raman_active": false, "kinetic_energy": "Zn 88%"}, {"frequency_cm-1": 131, "symmetry": "B2g", "relative_intensity": null, "raman_active": true, "kinetic_energy": "Zn 68%, S 28%"}, {"frequency_cm-1": 157, "symmetry": "B2u (∥ b)", "relative_intensity": 1, "raman_active": false, "kinetic_energy": "Zn 70%, S 30%"}, {"frequency_cm-1": 159, "symmetry": "B1g", "relative_intensity": null, "raman_active": true, "kinetic_energy": "Zn 76%, S 23%"}, {"frequency_cm-1": 161, "symmetry": "B3g", "relative_intensity": null, "raman_active": true, "kinetic_energy": "Zn 63%, S 37%"}, {"frequency_cm-1": 189, "symmetry": "B1g", "relative_intensity": null, "raman_active": true, "kinetic_energy": "S 72%, Zn 27%", "motion": "stretches Zn–S"}, {"frequency_cm-1": 192, "symmetry": "B1u (∥ c)", "relative_intensity": 3, "raman_active": false, "kinetic_energy": "S 75%, Zn 25%", "motion": "stretches Zn–S"}, {"frequency_cm-1": 199, "symmetry": "B3u (∥ a)", "relative_intensity": 83, "raman_active": false, "kinetic_energy": "S 76%, Zn 24%", "motion": "stretches Zn–S"}, {"frequency_cm-1": 200, "symmetry": "B2u (∥ b)", "relative_intensity": 100, "raman_active": false, "kinetic_energy": "S 75%, Zn 24%", "motion": "stretches Zn–S"}, {"frequency_cm-1": 201, "symmetry": "B3g", "relative_intensity": null, "raman_active": true, "kinetic_energy": "S 85%", "motion": "stretches Zn–S"}, {"frequency_cm-1": 211, "symmetry": "B2g", "relative_intensity": null, "raman_active": true, "kinetic_energy": "S 78%, Zn 22%", "motion": "stretches Zn–S"}, {"frequency_cm-1": 222, "symmetry": "Ag", "relative_intensity": null, "raman_active": true, "kinetic_energy": "S 89%", "motion": "stretches Zn–S"}, {"frequency_cm-1": 230, "symmetry": "Au", "relative_intensity": null, "raman_active": false, "kinetic_energy": "S 97%"}, {"frequency_cm-1": 256, "symmetry": "B3g", "relative_intensity": null, "raman_active": true, "kinetic_energy": "S 76%, Zn 24%", "motion": "stretches Zn–S"}, {"frequency_cm-1": 263, "symmetry": "B1g", "relative_intensity": null, "raman_active": true, "kinetic_energy": "S 75%, Zn 25%", "motion": "stretches Zn–S"}, {"frequency_cm-1": 265, "symmetry": "B2u (∥ b)", "relative_intensity": 54, "raman_active": false, "kinetic_energy": "S 77%, Zn 23%", "motion": "stretches Zn–S"}, {"frequency_cm-1": 268, "symmetry": "Au", "relative_intensity": null, "raman_active": false, "kinetic_energy": "S 78%, Zn 22%", "motion": "stretches Zn–S"}, {"frequency_cm-1": 268, "symmetry": "B1u (∥ c)", "relative_intensity": 49, "raman_active": false, "kinetic_energy": "S 66%, Zn 34%", "motion": "stretches Zn–S"}, {"frequency_cm-1": 274, "symmetry": "B3u (∥ a)", "relative_intensity": 23, "raman_active": false, "kinetic_energy": "S 79%, Zn 21%", "motion": "stretches Zn–S"}, {"frequency_cm-1": 282, "symmetry": "Ag", "relative_intensity": null, "raman_active": true, "kinetic_energy": "S 99%", "motion": "stretches Zn–S"}, {"frequency_cm-1": 282, "symmetry": "B2g", "relative_intensity": null, "raman_active": true, "kinetic_energy": "S 87%", "motion": "stretches Zn–S"}, {"frequency_cm-1": 284, "symmetry": "B3u (∥ a)", "relative_intensity": 70, "raman_active": false, "kinetic_energy": "S 66%, Zn 34%", "motion": "stretches Zn–S"}, {"frequency_cm-1": 304, "symmetry": "B2u (∥ b)", "relative_intensity": 21, "raman_active": false, "kinetic_energy": "S 84%, Zn 16%", "motion": "stretches Zn–S"}, {"frequency_cm-1": 305, "symmetry": "B1u (∥ c)", "relative_intensity": 29, "raman_active": false, "kinetic_energy": "S 71%, Zn 29%", "motion": "stretches Zn–S"}, {"frequency_cm-1": 313, "symmetry": "B3g", "relative_intensity": null, "raman_active": true, "kinetic_energy": "S 70%, Zn 30%", "motion": "stretches Zn–S"}, {"frequency_cm-1": 313, "symmetry": "B2g", "relative_intensity": null, "raman_active": true, "kinetic_energy": "S 87%", "motion": "stretches Zn–S"}, {"frequency_cm-1": 313, "symmetry": "Ag", "relative_intensity": null, "raman_active": true, "kinetic_energy": "S 99%", "motion": "stretches Zn–S"}, {"frequency_cm-1": 315, "symmetry": "Au", "relative_intensity": null, "raman_active": false, "kinetic_energy": "S 95%", "motion": "stretches Zn–S"}, {"frequency_cm-1": 336, "symmetry": "B1g", "relative_intensity": null, "raman_active": true, "kinetic_energy": "S 74%, Zn 25%", "motion": "stretches Zn–S"}]}, "ground_state": {"method": "r²SCAN+rVV10", "program": "dft", "energy_above_hull_meV_per_atom": 0, "magnetic_order": "none"}, "notes_on_the_results": {"notes": ["The second strongest line, at 199 cm⁻¹, is 83% as strong as the strongest, so a small error could make them change places.", "The Born charges, as means over directions and each element's atoms, are 1.41 for Cs, 1.79 for Zn and −2.05 for S. A line's dipole needn't follow from the mean Born charges, since their principal values run from 1.12 to 2.67 for Zn and from −2.51 to −1.54 for S."]}, "run_times": {"this_property": ["r²SCAN+rVV10 finite-difference Γ-point phonons with their ground state (18 atoms, 24 k-points): 1.9 min on 16 vCPUs (Intel Xeon).", "r²SCAN DFPT permittivity and Born charges with their ground state (18 atoms, 24 k-points, further k-points of its own for the field's response): 26 s on 16 vCPUs (AMD EPYC).", "Together these used 37 vCPU-minutes."]}}